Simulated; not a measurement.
{"property": "XPS core-level shifts at a defect", "host": "SiGe, ordered as zinc blende (the real alloy is random)", "formula": "SiGe", "space_group": "F-43m", "defect": "B on a site of Ge next to an interstitial H", "symbol": "B_Ge–H_i(0)", "charge": 0, "series": ["Core-level shifts of B in SiGe, ordered as zinc blende (the real alloy is random)", "Core-level shifts of the host's atoms around a guest on a site of Ge next to an interstitial H in SiGe, ordered as zinc blende (the real alloy is random)"], "method": "Every value is calculated by DFT, and not measured, in the plane-wave PAW program VASP 6.6.1. The cell has 216 sites, on a lattice from r²SCAN in our DFT code, with one mean-value k-point, a cutoff of 410 eV, a finer grid for the density than usual and the PAW files B_GW, Ge_GW, H and Si_GW. The start is the lowest state of this charge in an earlier search of many sites, shapes and spins, in r²SCAN and HSE06. Its relaxation is in the meta-GGA r²SCAN, as a closed shell. That state's bonds, charges and core levels are used to choose at most three atoms, within 5.5 Å of the defect. On that structure, r²SCAN, the screened hybrid HSE06 and the GGA PBEsol give each one's binding energy as the difference of two total energies (ΔSCF), without and with a whole core hole. Its electron leaves the cell, the valence electrons relax, and the atoms and the other core electrons are held. The hole has no spin, and there is no spin–orbit coupling. Such an energy holds a constant of the PAW file, so only its shift is given, from a reference in the same supercell. Our own code aligns each cell with the perfect one by its far atoms' core levels, and takes out the potential of a charged defect's images, as Kumagai and Oba's point charges (Phys. Rev. B 89, 195205) in the crystal's calculated static permittivity. Bader charges are from critic2, with the smooth valence density summed in the whole density's basins, so they can differ from all-electron ones. The warm-ups start from neutral atoms' density, which in a charged cell draws a harmless warning from VASP's mixer (BRMIX).", "definitions": "A positive shift is to a higher binding energy. It's that between two peaks of one sample, with one Fermi level, in the limit of few defects. A defect that moves the Fermi level also moves all the peaks together, which isn't counted. A charged defect's own potential is counted, with no screening by free carriers or by a nearby defect of the other sign. The initial-state part is from the Kohn–Sham core level in the ground state, and the screening part is the rest, which is negative where the electrons screen the hole better than at the reference. The final state is the one that an SCF with a closed shell reached, and there are no satellites, widths or intensities. Few atoms lie beside a dilute defect, so a shift doesn't show that its peak could be seen. A small v is a vacancy.", "lab_check": "This method missed its lab check, whose mark was a mean miss of 25%. On 36 shifts of a host's atom with one or two known bonds changed, r²SCAN's mean miss was 0.63 eV, or 56% of the measured shifts' mean size (59% in HSE06 and 52% in PBEsol). Of the 34 that were measured at 0.3 eV or more, it gave 33 the right sign and 1 almost no shift, but it gave the smaller shift of Si–H in silicon the wrong sign. All are lines of O, C, Si, Ge or As, so no metal's line was checked, and none was measured at a lone defect in a bulk crystal. They are of the same bond at a surface, at an interface or in a film, where its strain, screening and charge differ. Our shift was too large in 13 of the 14 where our defect was charged (mostly O–H), and too small in 15 of the 22 where it was neutral. On 6 shifts between two forms of a guest, mostly in heavily doped or implanted samples, r²SCAN's mean miss was 2.55 eV (89%), with every sign right. Most of that miss is from two shifts in SiO₂ between forms of opposite charge, which it made about 2.5 times too large.", "known_error": "In our tests in r²SCAN, a cell about twice as large moved 35 shifts at 16 charged defects by a mean 0.02 eV (1.5% of their mean size) and at most 0.08, and 12 shifts at 6 neutral ones by a mean 0.04 eV (6%) and at most 0.15, at a deep defect in silicon. A cutoff of 600 eV with harder PAW files for the light elements moved 20 shifts by a mean 0.01 eV (0.7%). Like atoms' core levels in the perfect cells differ by up to 0.04 eV, and mostly by under 0.01, so a shift of under 0.1 eV means little. Searching 61 defects again, with three times the random moves, found a lower state at 7 of their 183 stable charges (4%).", "notes": ["H has no core level.", "With one k-point, atoms that should be alike beside a deep defect in silicon can differ in their places and shifts, and the most shifted of them is the one given. This host's narrow gap probably gives it the same error.", "In our test on one pair of gas molecules, the frozen core of this PAW file for B made the B 1s shift 7% larger than all-electron ΔSCF's in PySCF.", "In our tests on a few gas molecules, the frozen core of this PAW file for Si made Si 2p shifts about 10% larger than all-electron ΔSCF's in PySCF with bonds to F or Cl, and about 20% with bonds to O."], "lines": [{"line": "B 1s", "atom": "B2", "which": "the defect's own B", "neighbours_in_r²SCAN": "1 H at 1.35 Å and 3 Si at 2.07 Å", "against": "the line of B_Ge(-1) in the same crystal", "note": "With the hole the lowest empty level lies only 0.17 eV in r²SCAN and 0.10 eV in PBEsol above the highest filled one, at this k-point, and the far atoms feel only part of the charge that they do of a hole in the perfect crystal (56% in PBEsol). So some charge may have fallen towards that hole, or another final state may lie close by, and this shift is less sure.", "shift_eV": {"r²SCAN": 0.86, "HSE06": 0.95, "PBEsol": 0.72}, "agreement_between_methods": "The three methods agree on the sign. They span 0.23 eV, or 27% of their mean size.", "parts_in_r²SCAN_eV": {"initial_state": 0.85, "screening": 0.01}, "alignment_and_images_included_in_r²SCAN_eV": 0.2, "reference_sites_in_r²SCAN": [{"neighbours": "4 Si at 2.08 to 2.09 Å"}]}, {"line": "Si 2p", "atom": "Si3", "which": "the Si whose bonds the defect changes most, or one of several such, which is on or near a site of its own, 1.6 Å from the nearest part of the defect", "neighbours_in_r²SCAN": "1 H at 1.62 Å, 3 Ge at 2.39 Å and 1 B at 2.97 Å", "against": "the line of Si in the perfect crystal", "note": "With the hole the lowest empty level lies only 0.15 eV in r²SCAN above the highest filled one, at this k-point, and the far atoms feel only part of the charge that they do of a hole in the perfect crystal (63% in r²SCAN). So some charge may have fallen towards that hole, or another final state may lie close by, and this shift is less sure.", "shift_eV": {"r²SCAN": 0.6, "HSE06": 0.71}, "no_value": {"PBEsol": "With the core hole, the far atoms feel about half of the usual charge or less, by a rough test of ours. So unless a filled defect level is only polarised, the valence band may have given the defect much of an electron, leaving a hole spread over the cell, whose energy this cell can't give."}, "agreement_between_methods": "The two methods agree on the sign. They span 0.11 eV, or 17% of their mean size.", "parts_in_r²SCAN_eV": {"initial_state": 0.65, "screening": -0.05}, "alignment_and_images_included_in_r²SCAN_eV": -0.02, "reference_sites_in_r²SCAN": [{"neighbours": "4 Ge at 2.40 Å", "Bader_charge_e": 0.35}]}], "structure_in_r²SCAN": {"shape": "One H lies between the sites, with 1 B at 1.35 Å and 1 Si at 1.62 Å. One B lies 0.33 Å from a 4-fold site of Ge, with 1 H at 1.35 Å and 3 Si at 2.07 Å. Those two atoms are 1.35 Å apart.", "largest_force_eV_per_Å": 0.03, "triplet_above_the_closed_shell_at_this_structure_and_k_point_eV": 0.95, "nearest_and_most_shifted_atoms": {"columns": "atom, x, y and z (Å from the defect's middle), and initial-state shift (eV; B 1s, Ge 2p and Si 2p) from its own site in the perfect crystal, or for one of the defect's own atoms from its reference. The initial-state shifts of Ge are rough here, with the d shell frozen, which has moved them by up to 0.6 eV, or more than their size", "rows": ["H1 -0.398 -0.385 0.386 –", "B2 0.398 0.385 -0.385 +0.85", "Si3 -1.317 -1.331 1.331 +0.65", "Si4 1.485 1.476 0.999 -0.08", "Si5 1.485 -0.999 -1.476 -0.08", "Si6 -0.987 1.475 -1.475 -0.08", "Ge7 -2.600 0.223 2.611 +0.11", "Ge8 -2.600 -2.612 -0.223 +0.11", "Ge9 0.240 -2.611 2.611 +0.12", "Ge10 2.966 2.952 -0.208 -0.06", "Ge11 2.965 0.208 -2.952 -0.06", "Ge12 0.222 2.953 -2.953 -0.06", "Ge13 -2.490 2.915 -0.213 +0.01", "Ge14 -2.490 0.213 -2.915 +0.01", "Ge15 0.224 -2.504 -2.914 +0.01", "Ge16 0.224 2.914 2.503 +0.01", "Si17 1.607 4.362 -1.595 -0.08"]}, "references": {"B_Ge(-1)": "One B lies on a 4-fold site of Ge, with 4 Si at 2.08 to 2.09 Å."}, "primitive_cell_Å": ["2.7734 -2.7734 0.0000", "-2.7734 0.0000 -2.7734", "2.7734 2.7734 0.0000"], "supercell_matrix": [[3, 6, 3], [3, 0, 3], [3, 0, -3]], "nearest_image_Å": 16.6}, "run_times": ["r²SCAN relaxation in VASP, with core levels and a triplet's single point, 2 runs (216 to 217 atoms): 1,428 to 1,499 s each on 16 vCPUs (AMD EPYC).", "r²SCAN relaxation of the perfect cell in VASP, with core levels (216 atoms): 697 s on 16 vCPUs (AMD EPYC).", "r²SCAN single point in VASP, and its Bader charges in critic2, 3 runs (216 to 217 atoms): 629 to 859 s each on 16 vCPUs (AMD EPYC).", "r²SCAN single points without a core hole and with each, in VASP, from a semilocal warm-up, 4 runs (216 to 217 atoms): 925 to 1,613 s each on 16 vCPUs (AMD EPYC, Intel Xeon).", "HSE06 single point without a core hole, in VASP, from a semilocal warm-up, 4 runs (216 to 217 atoms): 1,631 to 2,004 s each on 16 vCPUs (AMD EPYC, Intel Xeon).", "HSE06 single point with a core hole, in VASP, from a semilocal warm-up, 5 runs (216 to 217 atoms): 1,179 to 2,558 s each on 16 vCPUs (AMD EPYC).", "PBEsol single points without a core hole and with each, in VASP, from a semilocal warm-up, 4 runs (216 to 217 atoms): 280 to 1,144 s each on 16 vCPUs (AMD EPYC, Intel Xeon).", "PBEsol single point without a core hole, in VASP, from a semilocal warm-up (216 atoms): 227 s on 16 vCPUs (Intel Xeon)."]}